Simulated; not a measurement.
{"formula": "Sr2AgAu3Zn4", "space_group": "P-4m2", "property": "orbital make-up of the electronic states", "method": {"name": "r²SCAN, with Löwdin's projections of the states", "program": "our DFT code", "known_error": "In our tests on 61 crystals, our DFT code and VASP agreed within 0.05 eV on a centre and 1 point on a share nine times in ten, but another choice of orbitals often changes a share by 10 to 60% of itself, and typically moves a centre by 0.1 eV, or by 0.3 for an early metal's d and 0.7 for a metal's p."}, "notes": ["Our DFT code projects the states on free atoms' orbitals, made orthogonal by Löwdin's method, and our own script averages over energy, so counts and shares are approximate.", "A shell's centre is the mean energy of the middle 80% of its filled states, over all its element's atoms, and its marks are the means around their 10% and 90% points. Its count includes its share of the bonds, so a formally empty shell has one too.", "In our tests against measurement (in arXiv:1505.05245 and arXiv:2007.11150), r²SCAN put the d states of Zn and Cd 1.6 to 3.2 eV too high.", "Energies are from the Fermi level, and states are counted down to −12 eV, or −17 for Zn 3d. A shell may have gaps between its marks, so its centre is a mean and needn't be a level. Weight in a distant band can pull a mark far out, and the centre too.", "Densities of states are of both spins, and are converged to about 5%, except beside narrow peaks and in dips. Those at the Fermi level are averaged over about 0.1 eV, so beside a steep edge they take in its tail.", "The empty d shell of Sr is projected on for the shares, and not for the counts.", "The d shell of Sr is wide enough to take in part of the neighbours' states, so its weight at the Fermi level can be too high.", "These states are calculated without spin–orbit coupling, which would split Au 5d."], "caution": "Some of these results are doubtful; see the notes after them.", "structure": {"cell": {"a": 4.514, "c": 10.448}, "sites": [["Sr", "2g", 0, 0.5, 0.25], ["Ag", "1a", 0, 0, 0], ["Au", "1b", 0.5, 0.5, 0], ["Au", "2g", 0, 0.5, 0.6288], ["Zn", "1c", 0.5, 0.5, 0.5], ["Zn", "1d", 0, 0, 0.5], ["Zn", "2g", 0, 0.5, 0.8742]], "relaxed_in": "r²SCAN", "starting_structure": "a calculated one from the Alexandria database"}, "values": {"filled_shells": {"Ag 4d": {"electrons_per_atom": 9.9, "centre_eV": -5.16, "lower_mark_eV": -6.4, "upper_mark_eV": -4.3}, "Au 5d": {"electrons_per_atom": 9.8, "centre_eV": -4.86, "lower_mark_eV": -6.4, "upper_mark_eV": -4.1}, "Zn 3d": {"electrons_per_atom": 10.0, "centre_eV": -7.54, "lower_mark_eV": -7.7, "upper_mark_eV": -6.7}}, "states_at_the_fermi_level_per_eV_per_atom": 0.41, "mean_states_per_eV_per_atom_in_ranges_from_the_fermi_level": {"−1.5 to 0 eV": 0.31, "−0.3 to 0 eV": 0.4, "0 to 0.3 eV": 0.45, "0 to 1.5 eV": 0.45}, "shares_at_the_fermi_level_percent": {"Sr 4d": 28, "Au 5d": 4, "Ag 4d": 1, "the rest": 67}, "states_at_the_fermi_level_per_eV_per_atom_of_its_element": {"Sr 4d": 0.57, "Ag 4d": 0.036, "Au 5d": 0.056, "Zn 3d": 0.005}}, "ground_state": {"method": "r²SCAN", "program": "our DFT code", "energy_above_hull_meV_per_atom": 4, "magnetic_order": "none"}, "notes_on_the_results": {"notes": ["Within 1.5 eV of the Fermi level the density of states, per eV and atom and averaged over about 0.1 eV, is highest (0.53) at +0.55 eV. Within 1.5 eV of the Fermi level it is lowest (0.21) at −1.40 eV.", "The rest of the states lies in shells that aren't named, such as most elements' outer s, or in no orbital, as between the atoms. At the Fermi level it is so large that the named shells are a poor description. Most metals' empty p shells aren't projected on, so their neighbours' counts and shares take in part of that weight."]}, "run_times": {"this_property": ["Our DFT code, r²SCAN single point with density of states, 2 runs (10 atoms, 256 k-points, 1,575-point k-mesh for the density of states): 35 to 36 s each on 16 vCPUs (AMD EPYC).", "Of these, the runs added for the analysis of the shells (methods run: r²SCAN) used 9.6 vCPU-minutes.", "Of these, the runs added for the analysis of the Fermi level (methods run: r²SCAN) used 9.3 vCPU-minutes.", "A calculation may also rest on runs that weren't added for it."]}}